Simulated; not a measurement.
{"formula": "C22H18O8Zn", "space_group": "C2", "property": "band gap", "method": {"name": "HSE06, without phonons or spin–orbit coupling, but for the values that name the coupling", "program": "dft", "known_error": ""}, "notes": ["HSE06's band edges were sought on its k-mesh, at points where the ground state's bands lie at or near their edges, and where its own levels pointed to a narrower gap. So a place that symmetry doesn't fix is usually taken from those bands, and is only rough.", "Coordinates of k are in the reciprocal axes of the conventional cell."], "values": {"band_gap_eV": 3.11, "gap_type": "direct", "valence_top_at": "near k = (0.63, 0.47, 0.38)", "conduction_bottom_at": "near k = (0.63, 0.47, 0.38)", "least_direct_gap_eV": 3.11, "band_gap_with_spin_orbit_eV": 3.11}, "structure": {"cell": {"a": 15.258, "b": 5.462, "c": 11.689, "beta": 95.84}, "sites": [["Zn", "2a", 0, -0.0092, 0], ["H", "4c", 0.0115, 0.6781, 0.72], ["H", "4c", 0.0252, 0.0353, 0.5953], ["H", "4c", 0.0597, 0.6022, 0.119], ["H", "4c", 0.1197, 0.3411, 0.5094], ["H", "4c", 0.1408, 0.7733, 0.0881], ["H", "4c", 0.1503, 0.5269, 0.3046], ["H", "4c", 0.1646, 0.1707, 0.1777], ["H", "4c", 0.2037, 0.2221, 0.9413], ["H", "4c", 0.2189, 0.8354, 0.4403], ["C", "4c", 0.0621, 0.3248, 0.8688], ["C", "4c", 0.0822, 0.6784, 0.7423], ["C", "4c", 0.0963, 0.0328, 0.6149], ["C", "4c", 0.1191, 0.5055, 0.8189], ["C", "4c", 0.1339, 0.8532, 0.6923], ["C", "4c", 0.1486, 0.2023, 0.5679], ["C", "4c", 0.2122, 0.5044, 0.8472], ["C", "4c", 0.2272, 0.8507, 0.7222], ["C", "4c", 0.221, 0.5285, 0.3277], ["C", "4c", 0.2407, 0.1997, 0.5971], ["C", "4c", 0.2354, 0.174, 0.1999], ["O", "4c", 0.0202, 0.3387, 0.1458], ["O", "4c", 0.0778, 0.7702, 0.0985], ["O", "4c", 0.0993, 0.1509, 0.9306], ["O", "4c", 0.2506, 0.3376, 0.9224]], "relaxed_in": "r²SCAN+rVV10", "starting_structure": "a measured one from the Crystallography Open Database"}, "ground_state": {"method": "r²SCAN+rVV10", "program": "dft", "energy_above_hull_meV_per_atom": 152, "band_gap_eV": 2.45, "magnetic_order": "none"}, "notes_on_the_results": {"notes": ["The conduction bands are as low at a point near k = (0.04, 0.55, −0.49), to within 0.01 eV.", "Spin–orbit coupling doesn't change the gap in r²SCAN on this structure, and so is taken not to change HSE06's.", "The remaining notes are on the crystal's structure and ground state.", "Its volume ends 10% smaller and its cell's c ends 8% shorter than in the measured structure from which it began. The calculation leaves out thermal and zero-point expansion."]}, "run_times": {"this_property": ["HSE06 single point with band energies (49 atoms, 24 k-points, bands at 5 k-points): 39 s on 32 vCPUs (AMD EPYC).", "r²SCAN single point, 2 runs (49 atoms): 9 s (24 k-points) and 15 s (96 k-points) on 16 vCPUs (AMD EPYC).", "r²SCAN single point with band energies, 3 runs (49 atoms, 24 k-points): from 10 s (bands at 25 k-points) to 24 s (bands at 63 k-points) on 16 vCPUs (AMD EPYC), summing to 44 s.", "r²SCAN+SOC single point with band energies (49 atoms, 24 k-points, with a search for the band edges over many further k-points): 71 s on 16 vCPUs (AMD EPYC).", "Together these used 58 vCPU-minutes.", "Of these, the runs added for a study of the band edges with spin–orbit coupling (methods run: r²SCAN, r²SCAN+SOC) used 37 vCPU-minutes.", "A calculation may also rest on runs that weren't added for it."]}}